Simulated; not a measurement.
{"material": "amorphous As₂₄Sn₁₅Ge₇Te₅₄", "family": "selector and phase-change alloys", "design": {"base": "Te", "second": "Ge", "second_percent": 7, "third": "Sn", "third_percent": 15, "fourth": "As", "fourth_percent": 24}, "nominal_atomic_percent": {"As": 24.0, "Ge": 7.0, "Sn": 15.0, "Te": 54.0}, "method": "One cell of this glass, which learned potentials quenched from the melt and DFT then relaxed. One cell's values scatter about the glass's. The melts were cooled under a load, which was chosen to bring six trial glasses near their measured densities. So fast a quench leaves more disorder than a real glass has, and the composition may really crystallise or unmix. The cells were relaxed in r²SCAN+rVV10 at one k-point, without spin, first by VASP and then more tightly by our DFT code, which moved this cell's atoms by up to 0.07 Å. The density, the neighbours, the spectrum and HSE06's levels are our DFT code's, of the cells as it left them. The moduli, the formation energy and any dielectric constant are VASP's, of the cells as VASP had left them. A cell counts as relaxed if no force is over 0.15 eV/Å. A learned potential proposes how the ions follow a strain or a field, and directions in which it slides are pinned. That can leave one cell's modulus a fifth too high. The moduli are Voigt's averages, an upper bound. Neighbours are counted within 0.4 Å of the sum of their covalent radii but not across four-membered rings, and their means are over the atoms. The mean bond length averages each kind of bond's median. The formation energy is from the elements' crystals and molecules, whose runs had their own cutoff and k-meshes, with no correction. The electrons' responses are plain r²SCAN's. The spectrum is our DFT code's, of independent electrons on a 2×2×2 mesh, with the empty bands raised by HSE06's shift. Tauc's line is fitted where α is 100,000 to 400,000 per cm. The index is at 1550 nm, from that spectrum alone. The index leaves out the defects' absorption, below the Tauc gap or under 0.25 eV in r²SCAN. A nearly gapless cell's index can be a fifth from the others'. In plain r²SCAN this cell's gap is 0.34 eV at Γ, but 0.16 eV on the spectrum's mesh, so a gap at Γ overstates its band gap.", "check_against_measurements": {"summary": "Against measurements on chalcogenide films and glasses, this method's mean error, and its root-mean-square error in a change, were: density 3% low and 4% (32 cases, and 1 with no value); Young's modulus 14% low and 20% (32 cases); index 7% high and 11% (18 cases); dielectric constant κ 4% high and 24% (8 cases, and 2 with no value); Tauc gap 22% low and 29% (27 cases). Over amorphous materials of all sorts, they were 1% high and 2% for 50 bond lengths, and 1% high and 13% for 53 coordination numbers. Between like materials the Tauc gap did no better than predicting no change. There were too few cases to judge dielectric constant κ. No formation energy or thermal conductivity was compared. The check didn't have our DFT code's relaxation, spectra and levels, so the errors with those are untested.", "properties": {"density": {"bar": "met", "least_change_taken_as_resolved": "10%"}, "Young's modulus": {"bar": "missed, with an error in a change of 20%, against a bar of 13% and 44% for predicting no change", "least_change_taken_as_resolved": "22%"}, "refractive index": {"bar": "missed, with an error in a change of 11%, against a bar of 3.5% and 22% for predicting no change", "least_change_taken_as_resolved": "13%"}, "mean bond length": {"bar": "missed, with an error in a change of 2.7% among films, against a bar of 2% and 22% for predicting no change", "least_change_taken_as_resolved": "4%"}, "mean coordination number": {"bar": "missed, with an error in a change of 13% (15% among films), against a bar of 10% and 69% for predicting no change", "least_change_taken_as_resolved": "17%"}}, "failed": {"Tauc gap, between like materials": "an error in a change of 29%, against a bar of 9% and 24% for predicting no change"}}, "atoms_in_the_cell": {"As": 24, "Ge": 7, "Sn": 15, "Te": 54}, "density_g_per_cm3": 5.655, "youngs_modulus_gpa": null, "mean_coordination": 2.74, "mean_bond_length_angstrom": 2.763, "formation_energy_ev_per_atom": 0.017, "refractive_index": 4.522, "tauc_gap_ev": 0.498, "bulk_modulus_gpa": null, "shear_modulus_gpa": null, "hse06_gap_between_levels_at_gamma_ev": 0.498, "failures": ["It gave no response to a field. As VASP had left it, its gap in r²SCAN is under 0.25 eV, which is too narrow for a finite field."], "structure_from_the_learned_potential": {"cubic_cell_side_angstrom": 14.699, "positions_angstrom": {"As": [[9.348, 2.73, 11.918], [13.444, 0.431, 3.163], [6.786, 14.491, 11.239], [0.83, 13.388, 12.022], [5.387, 9.039, 12.213], [0.56, 2.253, 10.378], [1.823, 11.251, 11.313], [9.562, 11.795, 11.795], [4.055, 12.876, 2.49], [7.815, 9.581, 9.464], [0.336, 3.105, 8.079], [8.537, 2.509, 14.229], [11.178, 10.523, 0.274], [6.012, 13.346, 8.082], [9.562, 8.092, 5.642], [0.519, 10.339, 2.034], [9.115, 9.465, 1.249], [9.981, 12.561, 14.151], [10.188, 8.942, 9.155], [13.626, 12.898, 6.404], [1.322, 5.243, 8.913], [7.994, 2.505, 3.313], [11.888, 11.138, 11.255], [10.521, 9.999, 6.956]], "Ge": [[5.742, 4.1, 6.229], [0.241, 14.56, 9.908], [3.175, 7.526, 14.475], [0.363, 6.719, 2.274], [0.913, 14.089, 0.938], [4.826, 12.512, 6.084], [1.041, 12.0, 7.431]], "Sn": [[5.606, 5.684, 2.421], [1.103, 2.035, 13.711], [12.754, 6.358, 7.331], [10.289, 0.259, 1.641], [5.198, 6.001, 10.723], [0.179, 9.186, 12.882], [6.352, 1.136, 6.822], [12.93, 3.788, 11.084], [4.534, 1.281, 0.707], [3.625, 2.773, 10.419], [12.386, 4.576, 0.716], [4.136, 12.161, 10.038], [2.41, 4.661, 4.903], [12.725, 9.292, 3.799], [10.354, 14.576, 5.668]], "Te": [[9.322, 5.576, 0.352], [13.948, 6.453, 10.098], [11.163, 9.064, 12.768], [13.389, 7.789, 0.62], [3.785, 0.0, 11.481], [11.358, 0.989, 12.294], [5.386, 2.918, 3.387], [14.656, 0.433, 5.514], [7.798, 0.027, 4.183], [14.546, 4.605, 13.505], [5.736, 7.903, 14.683], [4.234, 8.248, 9.16], [8.252, 12.209, 7.386], [6.499, 8.298, 7.565], [1.022, 6.594, 6.694], [2.995, 10.661, 6.363], [7.815, 11.686, 0.707], [13.062, 9.465, 6.791], [3.377, 13.334, 14.546], [6.003, 11.58, 12.213], [4.748, 6.479, 5.17], [11.61, 6.652, 4.538], [1.784, 1.801, 1.905], [2.173, 14.203, 8.18], [9.397, 14.044, 10.403], [11.416, 2.034, 3.85], [9.218, 1.945, 7.414], [2.481, 5.555, 1.307], [6.889, 4.913, 8.623], [10.383, 5.118, 12.136], [3.375, 3.093, 7.156], [7.59, 7.763, 11.487], [10.0, 6.519, 8.227], [13.25, 12.489, 13.094], [6.823, 4.557, 14.088], [3.825, 3.267, 13.385], [7.198, 0.266, 13.791], [9.778, 10.159, 3.731], [12.445, 3.466, 7.772], [12.7, 13.808, 8.713], [1.321, 8.599, 3.863], [6.49, 2.289, 9.889], [13.898, 4.652, 3.318], [0.368, 10.378, 9.384], [12.499, 1.59, 0.151], [3.891, 14.624, 5.024], [12.061, 12.923, 2.925], [1.497, 12.545, 3.23], [2.312, 10.029, 0.093], [8.375, 6.085, 3.081], [5.016, 10.482, 2.649], [6.765, 11.265, 4.879], [8.865, 3.974, 5.36], [2.24, 7.172, 12.093]]}}, "structure_relaxed_by_dft": {"cubic_cell_side_angstrom": 14.772, "positions_angstrom": {"As": [[9.485, 2.446, 11.786], [13.392, 0.429, 3.121], [6.614, 14.669, 11.229], [0.827, 13.403, 12.03], [5.36, 9.041, 12.353], [0.392, 2.211, 10.461], [1.865, 11.286, 11.3], [9.712, 11.835, 11.849], [3.779, 13.14, 2.353], [7.893, 9.802, 9.659], [0.277, 3.105, 8.176], [8.612, 2.37, 14.117], [11.232, 10.539, 0.326], [6.249, 13.535, 8.036], [9.624, 8.126, 5.741], [0.415, 10.222, 2.151], [9.141, 9.508, 1.298], [10.072, 12.588, 14.21], [10.279, 9.172, 9.224], [13.674, 12.843, 6.34], [1.288, 5.213, 9.12], [7.894, 2.59, 3.1], [12.051, 11.083, 11.429], [10.617, 10.098, 6.947]], "Ge": [[5.883, 4.132, 6.317], [14.765, 14.575, 9.935], [3.223, 7.5, 14.549], [0.407, 6.661, 2.491], [0.606, 14.175, 1.098], [4.926, 12.702, 6.114], [1.054, 12.147, 7.44]], "Sn": [[5.568, 5.818, 2.403], [1.157, 2.015, 13.891], [12.86, 6.456, 7.443], [10.322, 0.217, 1.438], [5.291, 6.044, 10.397], [0.371, 9.315, 12.823], [6.374, 1.1, 6.557], [13.085, 3.784, 11.5], [4.494, 1.048, 0.848], [3.865, 2.797, 10.655], [12.388, 4.302, 1.218], [4.243, 11.961, 9.956], [2.523, 4.785, 5.088], [12.784, 9.227, 3.758], [10.258, 14.61, 5.506]], "Te": [[9.386, 5.664, 0.297], [13.963, 6.399, 10.287], [11.392, 9.031, 12.936], [13.449, 7.748, 0.925], [3.952, 14.649, 11.263], [11.564, 0.813, 12.236], [5.292, 3.028, 3.213], [14.521, 0.412, 5.523], [7.641, 0.106, 4.008], [14.556, 4.619, 13.858], [5.794, 7.96, 0.02], [4.253, 8.433, 9.141], [8.473, 12.465, 7.216], [6.468, 8.973, 7.609], [1.04, 6.637, 6.936], [3.07, 10.865, 6.373], [7.915, 11.75, 0.701], [13.145, 9.498, 6.884], [2.949, 13.405, 14.532], [5.913, 11.529, 12.344], [5.005, 6.495, 5.217], [11.659, 6.628, 4.708], [1.754, 1.733, 2.002], [1.973, 14.452, 8.196], [9.666, 14.051, 10.465], [11.373, 2.107, 3.676], [9.206, 1.967, 7.233], [2.444, 5.52, 1.295], [7.157, 5.129, 8.426], [10.441, 4.889, 11.961], [3.518, 3.364, 7.406], [7.578, 7.789, 11.421], [10.085, 6.721, 8.363], [13.481, 12.424, 13.281], [7.049, 4.538, 14.036], [3.923, 3.134, 13.61], [7.165, 0.2, 13.835], [9.932, 10.173, 3.749], [12.517, 3.591, 7.839], [12.577, 13.651, 8.613], [1.448, 8.598, 3.966], [6.742, 2.337, 10.178], [14.156, 4.61, 3.696], [0.363, 10.474, 9.347], [12.613, 1.511, 0.132], [3.79, 0.088, 5.258], [11.957, 13.009, 2.962], [1.334, 12.531, 3.281], [2.316, 9.969, 0.2], [8.413, 6.198, 2.92], [4.933, 10.824, 2.543], [6.787, 11.544, 4.654], [8.846, 3.953, 5.173], [2.337, 7.152, 12.162]]}}, "structure_as_vasp_had_left_it": {"cubic_cell_side_angstrom": 14.767, "positions_angstrom": {"As": [[9.481, 2.447, 11.776], [13.37, 0.413, 3.117], [6.599, 14.67, 11.226], [0.851, 13.392, 12.025], [5.356, 9.056, 12.37], [0.425, 2.214, 10.469], [1.869, 11.26, 11.298], [9.715, 11.844, 11.832], [3.76, 13.161, 2.355], [7.884, 9.813, 9.657], [0.294, 3.116, 8.185], [8.605, 2.371, 14.116], [11.243, 10.527, 0.313], [6.246, 13.521, 8.044], [9.621, 8.111, 5.747], [0.392, 10.214, 2.155], [9.144, 9.489, 1.275], [10.081, 12.581, 14.199], [10.279, 9.197, 9.22], [13.654, 12.837, 6.337], [1.303, 5.227, 9.13], [7.89, 2.579, 3.098], [12.056, 11.089, 11.401], [10.609, 10.103, 6.93]], "Ge": [[5.901, 4.144, 6.327], [0.011, 14.575, 9.926], [3.229, 7.499, 14.56], [0.407, 6.651, 2.49], [0.574, 14.164, 1.093], [4.926, 12.68, 6.118], [1.049, 12.141, 7.426]], "Sn": [[5.594, 5.813, 2.395], [1.155, 2.01, 13.879], [12.872, 6.463, 7.451], [10.283, 0.196, 1.435], [5.291, 6.049, 10.403], [0.359, 9.284, 12.82], [6.361, 1.101, 6.563], [13.061, 3.759, 11.459], [4.482, 1.032, 0.857], [3.875, 2.85, 10.659], [12.37, 4.305, 1.223], [4.241, 11.948, 9.954], [2.533, 4.755, 5.09], [12.776, 9.214, 3.747], [10.258, 14.602, 5.504]], "Te": [[9.413, 5.649, 0.247], [13.966, 6.414, 10.294], [11.396, 9.026, 12.907], [13.44, 7.733, 0.913], [3.936, 14.669, 11.218], [11.608, 0.861, 12.235], [5.284, 3.018, 3.207], [14.494, 0.422, 5.526], [7.632, 0.094, 4.012], [14.522, 4.604, 13.841], [5.805, 7.964, 0.046], [4.248, 8.447, 9.159], [8.476, 12.459, 7.213], [6.463, 8.967, 7.607], [1.055, 6.632, 6.929], [3.065, 10.843, 6.368], [7.917, 11.739, 0.691], [13.145, 9.51, 6.867], [2.928, 13.405, 14.512], [5.92, 11.544, 12.342], [4.999, 6.494, 5.211], [11.662, 6.607, 4.715], [1.732, 1.729, 2.003], [1.978, 14.456, 8.158], [9.656, 14.071, 10.468], [11.353, 2.104, 3.663], [9.204, 1.963, 7.239], [2.456, 5.512, 1.311], [7.178, 5.142, 8.438], [10.41, 4.908, 11.93], [3.538, 3.366, 7.44], [7.574, 7.801, 11.433], [10.094, 6.737, 8.373], [13.484, 12.414, 13.269], [7.033, 4.538, 14.03], [3.933, 3.139, 13.627], [7.147, 0.201, 13.845], [9.92, 10.151, 3.735], [12.514, 3.593, 7.896], [12.564, 13.653, 8.619], [1.434, 8.593, 3.973], [6.753, 2.342, 10.176], [14.153, 4.599, 3.704], [0.356, 10.468, 9.339], [12.6, 1.493, 0.15], [3.784, 0.064, 5.238], [11.923, 12.99, 2.972], [1.306, 12.522, 3.283], [2.309, 9.968, 0.198], [8.448, 6.179, 2.899], [4.929, 10.847, 2.53], [6.79, 11.529, 4.652], [8.849, 3.947, 5.17], [2.351, 7.128, 12.17]]}}, "notes_on_the_results": {"why_null": "Values of youngs_modulus_gpa, bulk_modulus_gpa and shear_modulus_gpa that aren't known to be sound are left out."}, "run_times": ["melt and quench on a learned NEP in LAMMPS, and an anneal on PET-MAD-S 1.6, 6 runs (100 atoms): 681 to 768 s each on 4 vCPUs (Intel Xeon).", "r²SCAN+rVV10 relaxation in our DFT code, 6 runs (100 atoms): 59 to 216 s each on 8 vCPUs (AMD EPYC).", "r²SCAN optical spectrum and HSE06 levels in our DFT code, 6 runs (100 atoms): 113 to 172 s each on 16 vCPUs (AMD EPYC)."]}